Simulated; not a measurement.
{"property": "migration barrier of a dopant or an impurity", "host": "Si2N2O", "host_structure": "orthorhombic", "guest": "Co", "defect": "interstitial Co", "charge": 1, "unpaired_electrons": 2, "choice_of_charge": "A rough first look in r²SCAN tried the charges +3, +2, +1 and 0, and set aside +3, for which it had no lowest form that held its carriers. This one was taken as the lowest of the rest over part of the gap. It needn't be the stable one at a given Fermi level.", "definition": "The highest point of the lowest path that was found on which the guest can travel without end in at least one direction, counted from the defect's lowest form (a form is a relaxed local minimum), at a fixed charge and spin. As for diffusion in equilibrium, the path needn't pass through that form, though a guest that starts there has to get out of it first. The guest may take a host atom's site while that atom stays beside it (within 3.3 Å for the lowest form, unless the path has a lower one, and about 4.7 Å on the way, or 0.3 Å more in the larger cell). It leaves out the energy to form the defect, and any trapping at others.", "method": "Plane-wave PAW DFT in our DFT code, on the host's r²SCAN lattice, with the supercell fixed and all atoms free. Forms were relaxed from many starts and joined by climbing-image elastic bands, in r²SCAN at 420 eV, in 80 sites with one mean-value k-point. The search then went on from its low forms and hops in 240 sites with the Γ point. In all it took 105 relaxations and 49 bands in r²SCAN. r²SCAN's barrier is from single points on the deciding structures, at 520 eV with one mean-value k-point. HSE06's adds to each of those the change from r²SCAN to HSE06 in the 80-site cell, where both relaxed the forms and the bands. HSE06 had no search of its own. The number of unpaired electrons was held, and a path on which it changes could be lower. A charged cell has a uniform background, and no correction, which would nearly cancel in a barrier. There is no zero-point, thermal, spin–orbit or added dispersion term.", "known_errors": "Against measured barriers of interstitials, r²SCAN missed 13 in covalent semiconductors, mostly silicon, by 0.11 eV on average (at worst 0.75 too low); 5 of H, Li and He in TiO₂, SnO₂ and In₂O₃ by 0.42 eV on average (at worst 1.15 too low); and 10 loosely measured ones, most in nitrides, by 0.43 eV on average (at worst 1.15 too low). HSE06 did about as well. None was of a halogen or in HfO₂, ZrO₂ or Al₂O₃, and a measured barrier can include trapping or be along a harder direction. The search can miss a lower form or path. A second one, with other random starts and twice the effort, moved 3 of 97 barriers by over 0.1 eV. VASP, on the same structures, came within 0.02 eV of 18 r²SCAN barriers of closed-shell defects in hosts with a gap, on average, and 0.11 at worst.", "migration_barrier_eV": {"r2SCAN": 0.29, "HSE06": 0.27}, "r2SCAN_barrier_is_for_travel": "along [0 0 1]", "directions": {"about": "These are r²SCAN's as relaxed, and those by extent count from form A. Directions and planes are in the conventional cell, and stand for their equivalents, which together may span more dimensions than one path does. All but the lowest had a lighter search, and so are upper bounds.", "r2SCAN_barriers_by_extent_of_travel_eV": {"along [0 0 1]": 0.29, "within the (1 0 0) plane": 2.96}}, "path": {"about": "Structures and energies here are r²SCAN's as relaxed, before the final single points, and energies count from form A. A letter stands for all of a form's copies by symmetry, and a hop may be taken either way. Up to five of the lowest forms are listed, with those on the path. Other atoms than those named may lie well off their sites.", "forms": {"A": {"r2SCAN_energy_eV": 0.0, "is": "Co between the sites. Nearest to the guest are 2 N at 2.25 Å, 2 O at 2.26 to 2.33 Å, 1 O at 2.69 Å and 2 Si at 2.80 to 2.81 Å."}, "B": {"r2SCAN_energy_eV": 0.09, "is": "Co between the sites. Nearest to the guest are 2 N at 2.13 Å, 1 O at 2.22 Å and 2 O at 2.46 to 2.49 Å."}}, "hops": [{"hop": 1, "between": ["A", "A"], "largest_moves": "Co by 2.9 Å", "r2SCAN_energies_along_it_eV": [0.0, 0.02, 0.17, 0.29, 0.22, 0.11, 0.02, 0.0], "is_the_highest": true, "its_moments_or_occupations_change_on_the_way": true}], "a_sequence_of_hops_that_repeats": [1], "at_the_highest_saddle": "Nearest to the guest are 2 O at 2.00 to 2.04 Å and 1 N at 2.37 Å."}, "r2SCAN_as_relaxed_by_sites_in_the_supercell_eV": {"80": 0.29, "240": 0.29, "80, for the larger cell's form and saddle": 0.29}, "structures": {"about": "The cells are the host's r²SCAN ones. The atoms are those within 4.5 Å of the guest, in Å from it, as r²SCAN relaxed them. The saddle needn't lie beside the lowest form.", "space_group": "Cmc2_1 (36)", "conventional_cell_ang": [[8.884, 0.0, 0.0], [0.0, 5.501, 0.0], [0.0, 0.0, 4.856]], "supercell_ang": [[8.884, 11.003, 0.0], [8.884, -11.003, 0.0], [8.884, 0.0, -14.568]], "lowest_form": ["Co 0.00 0.00 0.00", "N -1.84 -1.27 -0.27", "N 1.84 -1.26 -0.27", "O 0.00 2.24 0.23", "O 0.00 -0.78 -2.20", "O 0.00 -0.79 2.58", "Si -1.59 -1.16 -2.00", "Si 1.59 -1.16 -2.00", "N -2.48 1.44 -0.30", "N 2.50 1.44 -0.30", "Si -2.88 -0.06 0.47", "Si 2.89 -0.06 0.47", "Si -1.58 2.69 0.47", "Si 1.59 2.69 0.47", "O 0.00 -3.20 0.20", "Si -1.56 -2.84 0.47", "Si 1.57 -2.84 0.47", "N -2.51 0.08 2.14", "N 2.52 0.08 2.14", "Si -1.57 -1.16 2.89", "Si 1.58 -1.15 2.89", "N -2.51 0.07 -2.72", "N 2.52 0.08 -2.72", "Si -2.87 1.59 -1.98", "Si 2.88 1.60 -1.98", "N -1.93 -2.67 2.14", "N 1.94 -2.67 2.14", "N -1.94 2.83 2.14", "N 1.95 2.83 2.14", "N -1.93 -2.68 -2.72", "N 1.94 -2.67 -2.72", "N -1.93 2.82 -2.72", "N 1.94 2.83 -2.72", "Si -2.88 1.60 2.90", "Si 2.89 1.60 2.90", "O -4.43 -0.42 0.19", "O 4.44 -0.42 0.19"], "highest_saddle": ["Co 0.00 0.00 0.00", "O 0.20 1.42 1.39", "O 0.17 -1.74 -1.05", "N -2.18 0.42 0.81", "Si -1.43 -2.17 -0.84", "Si -1.41 1.75 1.63", "N 2.64 0.46 0.83", "Si -2.68 0.59 -0.85", "Si 1.78 -2.15 -0.83", "N -1.71 1.82 -1.58", "Si 1.81 1.75 1.62", "N -2.36 -0.93 -1.60", "N -1.77 -2.31 0.84", "N 2.11 1.85 -1.58", "N 2.11 -2.28 0.85", "Si 3.06 0.62 -0.84", "N 2.68 -0.90 -1.59", "Si -2.68 -1.07 1.61", "Si 3.06 -1.05 1.61", "Si -1.39 3.36 -0.83", "N -1.78 3.22 0.84", "O 0.19 1.36 -3.51", "O 0.19 3.69 -1.06", "Si 1.76 3.38 -0.83", "Si -1.38 1.69 -3.27", "N 2.14 3.23 0.84", "Si 1.76 1.71 -3.27", "N -2.31 -0.90 3.28", "N -1.77 1.86 3.28", "O 0.19 -1.81 3.77", "N 2.68 -0.89 3.27", "O 0.19 -4.12 1.35", "N 2.15 1.86 3.28", "N -1.73 -3.67 -1.59", "Si -1.39 -3.82 1.61", "Si -2.70 -1.06 -3.28", "O -4.24 0.96 -1.03", "Si 1.76 -3.80 1.61"]}, "warnings_in_any_run_including_those_set_aside": {"cutoff_below_recommended": "The cutoff of 420 eV is below the recommended 500 eV.", "changed_orbitals": "An atom's p, d or f electrons moved to other orbitals or atoms between two SCF runs.", "changed_spin": "The magnetic moment of an atom or the cell changed by 0.3 Bohr magnetons between two SCF runs.", "changed_order": "The magnetic order differs from the initial order or from that of an earlier SCF run.", "neb_electronic_states": "The barrier may be based on energies from two different electronic states.", "neb_end_point": "The first end point is at least 0.076 eV higher than another geometry on the same side of the energy maximum, so the barrier from this end point is underestimated.", "band_order_not_read": "Two electronic states cross at the path's highest point."}, "run_times": ["a first look at one charge, with several r²SCAN relaxations side by side, in our DFT code (81 atoms): 392 s on 16 vCPUs (AMD EPYC).", "a stretch of the search, which is many r²SCAN relaxations and elastic bands, in our DFT code, 4 runs (81 to 241 atoms): 2,397 to 7,106 s each on 16 vCPUs (AMD EPYC).", "r²SCAN single point, in our DFT code, 4 runs (81 atoms): 11 to 22 s each on 16 vCPUs (AMD EPYC).", "a stretch of the search, which is many r²SCAN relaxations and elastic bands, in our DFT code (241 atoms): 3,306 s on 32 vCPUs (AMD EPYC).", "r²SCAN single point, at the higher cutoff and on the finer mesh, in our DFT code, 3 runs (241 atoms): 101 to 152 s each on 16 vCPUs (AMD EPYC).", "relaxations in r²SCAN and then in HSE06, in our DFT code, 2 runs (81 atoms): 163 to 228 s each on 16 vCPUs (AMD EPYC).", "elastic bands in r²SCAN and then in HSE06, with their ends' relaxations, in our DFT code (81 atoms): 1,030 s on 16 vCPUs (AMD EPYC).", "HSE06 single point, in our DFT code (81 atoms): 100 s on 16 vCPUs (AMD EPYC)."]}